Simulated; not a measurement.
{"formula": "Ag(XeF2)2(PF6)", "space_group": "I4/mcm", "property": "Bader charges", "method": {"name": "r²SCAN+rVV10, with Bader's analysis of the density", "program": "our DFT code", "known_error": "In our tests on over 100 crystals, our DFT code's and VASP's mean charges of an element differed by 0.01 e in the median, and by about 0.3 e at most, in perchlorates, where our DFT code's match a calculation with all the electrons."}, "notes": ["Sites are numbered by element in the order of the structure's list, and are given only where an element's atoms differ by 0.05 e or more.", "A Bader charge is not an oxidation state: in a salt it's usually smaller, and in an alloy it also counts how the atoms share the space.", "Our own script averages the atoms' charges, and gives any maximum of the density on a bond between two like atoms of a non-metal or metalloid to those atoms.", "The values leave out spin–orbit coupling.", "The remaining notes are on the crystal's structure and ground state.", "A measured crystal that otherwise matches it is reported with a distortion to a lower symmetry, which the calculated one lacks.", "r²SCAN+rVV10 puts Cu's and Ag's filled d levels too high, so such a compound's gap is typically 1 to 2 eV too narrow, and can close."], "values": {"mean_charges_e": {"Ag": 0.99, "P": 3.99, "Xe": 1.21, "F": -0.74}, "charges_of_unlike_sites_e": {"F1": -0.83, "F2": -0.82, "F3": -0.61}, "mean_basin_volumes_Å3": {"Ag": 17.9, "P": 2.2, "Xe": 29.7, "F": 13.4}}, "structure": {"cell": {"a": 8.211, "c": 12.675}, "sites": [["Ag", "4d", 0, 0.5, 0], ["P", "4c", 0, 0, 0], ["Xe", "8e", 0.25, 0.25, 0.25], ["F", "8f", 0, 0, 0.1276], ["F", "16k", 0.0838, 0.1786, 0], ["F", "16l", 0.116, 0.616, 0.1464]], "relaxed_in": "r²SCAN+rVV10", "starting_structure": "a measured one from the Crystallography Open Database"}, "ground_state": {"method": "r²SCAN+rVV10", "program": "our DFT code", "energy_above_hull_meV_per_atom": 0, "magnetic_order": "none"}, "notes_on_the_results": {"notes": ["The remaining notes are on the crystal's structure and ground state.", "Its volume ends 6% smaller than in the measured structure from which it began. The calculation leaves out thermal and zero-point expansion.", "The crystal's relaxation began in space group I-4c2 with 28 atoms in the primitive cell, and ended within 0.03 Å of the higher symmetry of space group I4/mcm."]}, "run_times": {"this_property": ["Our DFT code, r²SCAN+rVV10 single point with Bader charges (28 atoms, 5×5×5 k-mesh): 33 s on 16 vCPUs (AMD EPYC)."]}}